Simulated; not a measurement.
{"formula": "Na2Ta2SeS3", "space_group": "P3m1", "property": "orbital make-up of the electronic states", "method": {"name": "r²SCAN, with Löwdin's projections of the states", "program": "our DFT code", "known_error": "In our tests on 61 crystals, our DFT code and VASP agreed within 0.05 eV on a centre and 1 point on a share nine times in ten, but another choice of orbitals often changes a share by 10 to 60% of itself, and typically moves a centre by 0.1 eV, or by 0.3 for an early metal's d and 0.7 for a metal's p."}, "notes": ["Our DFT code projects the states on free atoms' orbitals, made orthogonal by Löwdin's method, and our own script averages over energy, so counts and shares are approximate.", "A shell's centre is the mean energy of the middle 80% of its filled states, over all its element's atoms, and its marks are the means around their 10% and 90% points. Its count includes its share of the bonds, so a formally empty shell has one too.", "Energies are from the valence-band top, and states are counted down to −17 eV. A shell may have gaps between its marks, so its centre is a mean and needn't be a level. Weight in a distant band can pull a mark far out, and the centre too.", "The shares of the highest filled and the lowest empty state are means over any states that are degenerate with them. Those within 0.3 eV can differ, since a flatter band nearby can outweigh that state.", "The rest of the states lies in shells that aren't named, such as most elements' outer s, or in no orbital, as between the atoms. At the lowest empty state it is so large that the named shells are a poor description. Most metals' empty p shells aren't projected on, so their neighbours' counts and shares take in part of that weight.", "These states are calculated without spin–orbit coupling, which would split Se 4p and Ta 5d."], "values": {"filled_shells": {"Ta 5d": {"electrons_per_atom": 4.0, "centre_eV": -3.51, "lower_mark_eV": null, "upper_mark_eV": -0.8}, "Se 4p": {"electrons_per_atom": 4.6, "centre_eV": -4.38, "lower_mark_eV": -6.5, "upper_mark_eV": -2.7}, "S 3p": {"electrons_per_atom": 4.7, "centre_eV": -4.8, "lower_mark_eV": -6.7, "upper_mark_eV": -3.2}}, "shares_within_0.3_eV_of_the_valence_band_top_percent": {"Ta 5d": 76, "S 3p": 14, "Se 4p": 4, "the rest": 6}, "shares_within_0.3_eV_of_the_conduction_band_bottom_percent": {"Ta 5d": 49, "S 3p": 9, "Se 4p": 4, "the rest": 38}, "shares_of_the_highest_filled_state_percent": {"Ta 5d": 73, "S 3p": 18, "Se 4p": 3, "the rest": 6}, "shares_of_the_lowest_empty_state_percent": {"Ta 5d": 47, "S 3p": 9, "Se 4p": 4, "the rest": 40}}, "structure": {"cell": {"a": 3.426, "c": 14.375}, "sites": [["Na", "1a", 0, 0, 0], ["Na", "1a", 0, 0, 0.4909], ["Ta", "1a", 0, 0, 0.2446], ["Ta", "1a", 0, 0, 0.735], ["Se", "1b", "1/3", "2/3", 0.8521], ["S", "1b", "1/3", "2/3", 0.6283], ["S", "1c", "2/3", "1/3", 0.1372], ["S", "1c", "2/3", "1/3", 0.3519]], "relaxed_in": "r²SCAN", "starting_structure": "a calculated one from the Open Quantum Materials Database"}, "ground_state": {"method": "r²SCAN", "program": "our DFT code", "energy_above_hull_meV_per_atom": 7, "magnetic_order": "none"}, "notes_on_the_results": {"notes": ["Part of Ta 5d lies far down, among the s bands, which pull its lower mark down to −9.7 eV, so that isn't given as a value.", "The remaining notes are on the crystal's structure and ground state.", "At its size, the gap in r²SCAN is typically 20 to 40% too narrow, by our tests, and can be under half the real one."]}, "run_times": {"this_property": ["Our DFT code, r²SCAN single point with density of states (8 atoms, 300 k-points, 1,444-point k-mesh for the density of states): 20 s on 16 vCPUs (Intel Xeon)."]}}